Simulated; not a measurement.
{"formula": "YPSe3S", "space_group": "P-1", "property": "surface energy and band edges", "of": {"face": "(0 1 1)", "termination": "Se (out of YSe), with Se at 0.43 Å, P at 1.43 Å, Y (out of YSe) at 2.30 Å and S at 2.41 Å beneath it as cut"}, "method": {"name": "r²SCAN+rVV10 on a slab, with HSE06 for the band edges that are marked so", "program": "dft", "known_error": "In our tests on ten faces, ionisation energies were on average 0.4 eV off in HSE06 and 0.8 in r²SCAN, and up to 1.1 and 1.7 too low (MgO), and seven faces' affinities 0.3 and 0.4 eV off on average, and up to 0.9 and 1.2; the surface energy is untested."}, "notes": ["Layers, chains or molecules can stay where the learned potential left them, with forces under the limit, so the outer atoms' moves are unsure.", "The cut isn't flat, but goes round some atoms.", "The cut breaks 3.2 Y–Se (2.99 Å) bonds per nm², for the two new faces together.", "The slab is bare and stoichiometric. A learned potential (PET-OMat) chose its cut and starting positions, from which r²SCAN+rVV10 relaxed it, with its middle held. A reconstruction may have been missed.", "The remaining notes are on the crystal's structure and ground state.", "The gap in r²SCAN+rVV10 is typically 20 to 30% too narrow, by our tests."], "structure": {"cell": {"a": 6.57, "b": 6.746, "c": 7.033, "alpha": 87.66, "beta": 87.79, "gamma": 84.62}, "sites": [["Y", "2i", 0.2059, 0.2075, 0.0619], ["P", "2i", 0.2987, 0.7579, 0.7956], ["Se", "2i", 0.104, 0.5129, 0.7518], ["Se", "2i", 0.3791, 0.7676, 0.1005], ["Se", "2i", 0.4315, 0.2573, 0.3902], ["S", "2i", 0.0945, 0.0055, 0.7461]], "relaxed_in": "r²SCAN+rVV10", "starting_structure": "a calculated one from the Open Quantum Materials Database", "slab": {"atoms": 60, "thickness_A": 24.7, "surface_cell": {"a": 6.57, "b": 9.54, "gamma": 87.8}}}, "values": {"surface_energy_J_per_m2": 0.27, "ionisation_energy_eV": 6.19, "electron_affinity_eV": 4.58, "ionisation_energy_hse06_eV": 6.51, "electron_affinity_hse06_eV": 4.34, "gap_at_face_eV": 1.61, "tensile_surface_stress_averaged_over_directions_N_per_m": 0.0, "outer_atoms_move_out_from_slab_middle_A": {"Se": -0.63}}, "ground_state": {"method": "r²SCAN+rVV10", "program": "dft", "energy_above_hull_meV_per_atom": 1, "magnetic_order": "none"}, "notes_on_the_results": {"notes": ["Another cut of this face gives 0.3 J/m²."]}, "run_times": {"this_property": ["The learned potential PET-OMat, first guess at the structure, which DFT may not use (12 atoms): 14 s on 4 vCPUs (AMD EPYC).", "The learned potential PET-OMat, screening and relaxations of candidate slabs, 3 runs (at most 128 atoms): from 56 s (1 face) to 5.4 min (15 faces) on 16 vCPUs (AMD EPYC), summing to 7.4 min.", "r²SCAN+rVV10 relaxation in a fixed cell, 10 runs (cell with vacuum): from 22 s (24 atoms, 9 k-points, 5 steps) to 47 s (60 atoms, 6 k-points, 5 steps) on 16 vCPUs, summing to 5.1 min.", "r²SCAN+rVV10 single point, 13 runs: from 7 s (12 atoms, 60 k-points) to 46 s (60 atoms, 12 k-points, cell with vacuum) on 16 vCPUs, summing to 4.4 min.", "r²SCAN+rVV10 single point, 5 runs: from 14 s (12 atoms, 48 k-points) to 22 s (24 atoms, 4 k-points, cell with vacuum) on 4 vCPUs (AMD EPYC), summing to 95 s.", "r²SCAN+rVV10 single point with band energies, 5 runs (12 k-points, cell with vacuum): from 33 s (36 atoms, bands at 20 k-points) to 80 s (60 atoms, bands at 17 k-points) on 16 vCPUs (AMD EPYC), summing to 4.6 min.", "r²SCAN+rVV10 single point with band energies, 2 runs (12 atoms, bands at 1 k-point): 9 s (24 k-points) and 13 s (36 k-points) on 4 vCPUs (AMD EPYC).", "HSE06 single point with band energies (12 atoms, 36 k-points, bands at 5 k-points): 31 s on 16 vCPUs (AMD EPYC).", "HSE06 single point, 5 runs (4 k-points, cell with vacuum): from 21 s (24 atoms) to 69 s (36 atoms) on 16 vCPUs (AMD EPYC), summing to 3.2 min.", "Together these used 6.9 vCPU-hours.", "These runs were for 5 cuts of its faces together."]}}